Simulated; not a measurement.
{"reaction": "GeCl2(NCMe) → GeCl2 + MeCN", "what": "Loss of NCMe from (acetonitrile)dichlorogermanium as a neutral molecule, in the gas", "ligands": {"NCMe": "acetonitrile"}, "about": "Each species is calculated as one uncharged molecule in vacuum, in its lowest form found, whatever its form in a real solid, liquid or vapour. Molecules are chosen to fill series, and some have never been made.", "series": ["Loss of NCMe from MCl2(NCMe) as a neutral molecule, in the gas", "Loss of L from GeCl2L as a neutral molecule, in the gas"], "method": {"program": "The DFT code, in Gaussian basis sets, with all electrons and scalar relativity (X2C).", "structures": "Shapes, conformers and spins were searched with the learned potential OrbMol-v2. The lowest few of each spin were then relaxed in PBE0-D3(BJ), which also gave the harmonic vibrations. That used x2c-TZVPPall on C and H, and the energies' basis on other atoms.", "energies": "Single points on those structures, each with a search for lower electronic states, in x2c-TZVPPall (quadruple zeta from K on) with added diffuse functions, and with no counterpoise correction. Open shells are unrestricted, and so is a singlet where that lowers it. Each species has the spin that is lowest in ωB97M-V, which is the main method. ωB97M(2) is a double hybrid.", "CCSD(T)": "On restricted Hartree–Fock orbitals, in x2c-TZVPPall, plus MP2's change on going to x2c-QZVPPall with added diffuse functions. Hf to Hg instead have cc-pwCVTZ-PP and cc-pwCVQZ-PP, with core potentials. The valence is correlated, with any shells just under it, and the rest is frozen. It isn't extrapolated to a complete basis.", "thermal_terms": "An ideal gas at 1 bar, of rigid rotors with PBE0-D3(BJ)'s unscaled harmonic vibrations. The entropy of modes under about 100 cm⁻¹ is damped by Grimme's formula. Only one conformer counts, so entropies and free energies of floppy molecules are rough. All the methods share these terms, and the spin–orbit shift.", "charges_and_bond_orders": "Intrinsic charges and spin populations come from the DFT code's own form of intrinsic atomic orbitals, and bond orders are Wiberg–Mayer indices in similar orbitals.", "spin_orbit_coupling": "Only degenerate radicals' first-order lowering is counted, from their PBE0 orbitals, or for a free atom from the DFT code's built-in PBE atom."}, "check_against_measurements": "This reaction counts as unchecked, as the check had too few cases like it. On 25 measured binding enthalpies of neutral ligands (mostly CO on transition metals, and amines and ethers on group 13), ωB97M-V is off by a mean of 13 kJ/mol (12%), and misses the marks that were set beforehand.", "check_of_the_search": "Of 139 random reactions that were searched again, with 2.5 times the effort and other random starts, 0 of 263 species and 2 of 32 saddles came out over 4 kJ/mol lower. The largest fall in a barrier was 41 kJ/mol (13%). The reaction enthalpies moved by a mean of 0.1 kJ/mol (0.04%). That leaves out 1 whose repeat hadn't ended.", "products_less_reactants": {"enthalpy_at_298_K_kJ_per_mol": {"ωB97M-V": 42.8, "PBE0-D3(BJ)": 45.2, "r²SCAN-D4": 45.2, "ωB97M(2)": 42.6, "CCSD(T)": 39.1}, "agreement": "The 5 values agree on its sign. They span 6 kJ/mol, or 14% of ωB97M-V's.", "its_parts_kJ_per_mol": {"ωB97M-V electronic energy": 48.2, "spin–orbit shift": 0.0, "PBE0-D3(BJ) zero-point energy": -3.0, "heating to 298 K": -2.4}, "PBE0-D3(BJ)_entropy_at_298_K_J_per_mol_K": 117, "ωB97M-V_Gibbs_energy_at_1_bar_kJ_per_mol": {"298 K": 8, "500 K": -19, "700 K": -45}, "D3(BJ)_dispersion's_part_of_PBE0's_value_kJ_per_mol": 7.5}, "the_broken_bond_in_PBE0-D3(BJ)": {"ligand": "NCMe", "distances_Å": {"Ge–N": 2.286}, "bond_order": 0.36, "relaxed_force_constant_N_per_m": 26, "ligand's_intrinsic_charge_e": 0.2, "ligand's_Bader_charge_e": 0.07, "electronic_energy_to_part_the_unrelaxed_fragments_kJ_per_mol": 54, "their_relaxation_afterwards_kJ_per_mol": {"the rest": -3, "the ligand": 0}}, "ceilings_on_the_rate": {"method": "A rough ceiling, as no path was searched: the equilibrium constant, times the rate at which the two products would rejoin if every collision of hard spheres 5 Å across did so, and at most kT/h. A barrier to rejoining, a change of spin or the need to line up makes the real rate lower, perhaps by powers of ten. It's the forward rate alone, in the high-pressure limit, so a small molecule at a reactor's pressure can be far slower, and a surface far faster. The rates aren't checked against measurements, and an error of 10 kJ/mol changes one 8-fold at 300 °C. The methods share their entropies, whose error can be tenfold too, and isn't in the spread.", "200 °C": {"log10_of_the_rate_per_s": {"ωB97M-V": 11.5, "PBE0-D3(BJ)": 11.2, "r²SCAN-D4": 11.2, "ωB97M(2)": 11.5, "CCSD(T)": 11.9}, "spread_across_methods_in_powers_of_ten": 0.7, "in_ωB97M-V": {"set_by": "the products' parting", "ΔH_kJ_per_mol": 40, "log10_of_the_prefactor_of_exp(−ΔH/RT)_per_s": 15.9}}, "300 °C": {"log10_of_the_rate_per_s": {"ωB97M-V": 12.4, "PBE0-D3(BJ)": 12.2, "r²SCAN-D4": 12.1, "ωB97M(2)": 12.4, "CCSD(T)": 12.7}, "spread_across_methods_in_powers_of_ten": 0.6, "in_ωB97M-V": {"set_by": "the products' parting", "ΔH_kJ_per_mol": 38, "log10_of_the_prefactor_of_exp(−ΔH/RT)_per_s": 15.9}}, "400 °C": {"log10_of_the_rate_per_s": {"ωB97M-V": 13.0, "PBE0-D3(BJ)": 12.8, "r²SCAN-D4": 12.8, "ωB97M(2)": 13.0, "CCSD(T)": 13.1}, "spread_across_methods_in_powers_of_ten": 0.4, "at the cap that kT/h sets": ["CCSD(T)"], "in_ωB97M-V": {"set_by": "the products' parting", "ΔH_kJ_per_mol": 37, "log10_of_the_prefactor_of_exp(−ΔH/RT)_per_s": 15.8}}}, "species": [{"species": "GeCl2(NCMe)", "name": "(acetonitrile)dichlorogermanium", "formula": "C2H3Cl2GeN", "spin": "singlet", "starts_relaxed": {"by the learned potential": 48, "by DFT, until clearly higher": 2}, "in_PBE0-D3(BJ)": {"bonds_to_the_centre": [{"ligand": "Cl", "count": 2, "distances_Å": {"Ge–Cl": 2.23}, "bond_order": 0.9, "relaxed_force_constant_N_per_m": 165, "ligand's_intrinsic_charge_e": -0.38}, {"ligand": "NCMe", "count": 1, "distances_Å": {"Ge–N": 2.286}, "bond_order": 0.36, "relaxed_force_constant_N_per_m": 26, "ligand's_intrinsic_charge_e": 0.2}], "angles_degrees": {"Cl–Ge–Cl": [100], "Cl–Ge–N": [89]}, "centre's_charge_e": {"intrinsic": 0.57, "Bader": 1.17}, "dipole_moment_D": 7.49, "highest_filled_level_eV": -7.07, "orbital_gap_eV": 6.24, "zero_point_energy_kJ_per_mol": 127.8, "entropy_at_298_K_J_per_mol_K": 421, "strongest_harmonic_infrared_bands_[cm⁻¹,km/mol]": [[185, 20], [345, 113], [371, 47], [1456, 27], [2422, 94]], "atoms_Å": "Ge 0.000 0.000 0.000; Cl 0.996 1.551 -1.254; Cl -0.217 1.144 1.901; C 4.480 -0.827 1.629; C 3.134 -0.749 1.115; N 2.068 -0.671 0.709; H 4.762 -1.870 1.778; H 4.534 -0.299 2.582; H 5.167 -0.364 0.922"}}, {"species": "GeCl2", "name": "germanium dichloride", "formula": "Cl2Ge", "spin": "singlet", "spins_tried": ["singlet", "triplet"], "starts_relaxed": {"by the learned potential": 14, "by DFT, until clearly higher": 7}, "in_PBE0-D3(BJ)": {"bonds_to_the_centre": [{"ligand": "Cl", "count": 2, "distances_Å": {"Ge–Cl": 2.182}, "bond_order": 1.04, "relaxed_force_constant_N_per_m": 213, "ligand's_intrinsic_charge_e": -0.31}], "angles_degrees": {"Cl–Ge–Cl": [100]}, "centre's_charge_e": {"intrinsic": 0.61, "Bader": 1.14}, "dipole_moment_D": 2.1, "highest_filled_level_eV": -8.22, "orbital_gap_eV": 5.13, "zero_point_energy_kJ_per_mol": 5.6, "entropy_at_298_K_J_per_mol_K": 296, "strongest_harmonic_infrared_bands_[cm⁻¹,km/mol]": [[155, 2], [380, 124], [403, 49]], "atoms_Å": "Ge 0.000 0.000 0.000; Cl 1.237 0.302 -1.771; Cl 1.312 -1.291 1.171"}}, {"species": "MeCN", "name": "acetonitrile", "formula": "C2H3N", "smiles": "CC#N", "spin": "singlet"}], "run_times": ["search over shapes, conformers and spins, with the learned potential OrbMol-v2, 3 runs (3 to 9 atoms): 12 to 97 s each on 4 vCPUs (AMD EPYC).", "PBE0-D3(BJ) relaxations and vibrations, in the DFT code, 3 runs (3 to 9 atoms): 22 to 436 s each on 4 vCPUs (AMD EPYC).", "single points in four functionals, with PBE0's charges and bond orders, in the DFT code, 3 runs (3 to 9 atoms): 13 to 80 s each on 4 vCPUs (AMD EPYC).", "CCSD(T) in a triple-zeta basis, and MP2 in a quadruple-zeta one, in the DFT code (9 atoms): 42 s on 16 vCPUs (AMD EPYC).", "CCSD(T) in a triple-zeta basis, and MP2 in a quadruple-zeta one, in the DFT code, 2 runs (3 to 6 atoms): 6 s each on 4 vCPUs (AMD EPYC).", "PBE0-D3(BJ) single points of the two unrelaxed fragments, in the DFT code (3 atoms): 8 s on 4 vCPUs (AMD EPYC)."]}